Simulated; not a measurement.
{"formula": "SmSbO4", "space_group": "P2_1/c", "property": "effective masses", "method": {"name": "r²SCAN without spin–orbit coupling or phonons, as the bare bands' conductivity masses, averaged over each edge's carriers at 300 K", "program": "Our DFT code and BoltzTraP2 26.3.1"}, "notes": ["A carrier's mass is the harmonic mean over directions.", "The distance to the next band is the least at one k-point, among the states within 0.1 eV of the edge.", "Real 4f levels, which are left out, can lie within the gap, and then take the place of a band edge.", "Coordinates of k are in the reciprocal axes of the conventional cell.", "The remaining notes are on the crystal's structure and ground state.", "Sm is calculated as trivalent, with its 4f electrons held in the core, so their moment and levels are left out. Its PAW file is pslibrary's, regenerated with an added f projector that was set by agreement with VASP.", "Sm's empty 4f level may really lie below the conduction band, and narrow the gap.", "The gap in r²SCAN is usually too narrow, unless a real 4f level lies inside it.", "The ground state's values with spin–orbit coupling are our DFT code's without it, plus the changes that VASP finds in r²SCAN, since our DFT code can't add it with our PAW files that hold 4f electrons in the core."], "caution": "Some of these results are doubtful; see the notes after them.", "structure": {"cell": {"a": 7.641, "b": 5.447, "c": 7.596, "beta": 99.67}, "sites": [["Sm", "4e", 0.1478, 0.2251, 0.396], ["Sb", "4e", 0.3368, 0.731, 0.1966], ["O", "4e", 0.1183, 0.5224, 0.1735], ["O", "4e", 0.1742, 0.4996, 0.626], ["O", "4e", 0.3317, 0.6332, 0.9427], ["O", "4e", 0.4373, 0.0909, 0.8013]], "relaxed_in": "r²SCAN", "starting_structure": "a calculated one from the Materials Project"}, "values": {"electron_mass_mₑ": 0.55, "electron_masses_by_direction_mₑ": {"along b": 0.48, "at 8° from the normal to the ab plane": 0.54, "at 8° from a": 0.68}, "electron_density_of_states_mass_mₑ": 0.53, "effective_density_of_conduction_states_at_300_K_per_cm3": 9.8e+18, "conduction_bottom_at": "Γ", "distance_to_the_next_conduction_band_eV": 1.63, "hole_mass_mₑ": 6.8, "hole_masses_by_direction_mₑ": {"along b": 4.5, "at 2° from the normal to the ab plane": 6.4, "at 2° from a": 17}, "hole_density_of_states_mass_mₑ": 11, "effective_density_of_valence_states_at_300_K_per_cm3": 9.7e+20, "valence_top_at": "near k = (0.37, 0, −0.52)", "distance_to_the_next_valence_band_eV": 0.0}, "ground_state": {"method": "r²SCAN", "program": "our DFT code", "energy_above_hull_meV_per_atom": 0, "magnetic_order_without_4f_moments": "none"}, "notes_on_the_results": {"notes": ["The remaining notes are on the crystal's structure and ground state.", "Learned potentials relaxed some other structures of this formula and put them higher, and DFT didn't calculate them, so one may still be lower."], "on_the_method": {"known_error": "We have no test on bands as narrow as its holes', whose masses depend strongly on the functional, and whose real carriers often hop as small polarons."}}, "run_times": {"this_property": ["Our DFT code, r²SCAN single point with band energies, 5 runs (24 atoms, 32 k-points): from 10 s (bands at 55 k-points) to 25 s (bands at 320 k-points) on 16 vCPUs (AMD EPYC), summing to 1.8 min.", "Our DFT code, r²SCAN single point with band energies (24 atoms, 32 k-points, bands at 1 k-point): 14 s on 4 vCPUs (AMD EPYC).", "BoltzTraP2, band interpolation and Boltzmann transport (24 atoms, 11 bands, 574 irreducible k-points): 8 s on 4 vCPUs (AMD EPYC).", "Together these used 30 vCPU-minutes."]}}